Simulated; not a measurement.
{"film": "amorphous In–Ga–Zn oxide (In:Ga:Zn = 4:1:1)", "defect": "one added F", "series": "Added F atoms in amorphous In–Ga–Zn oxide (In:Ga:Zn = 4:1:1), from site to site", "method": "Plane-wave PAW DFT in our DFT code, at the one k-point (¼, ¼, ¼) and at the film's own fixed lattice. r²SCAN found the structures, with the middle of a smooth cutoff at 330 eV in the searches and then at 540 eV. HSE06, DD-PBE0 and HISS are single points at those structures, at 510 eV. DD-PBE0 has 1/ε∞ = 0.257 of exact exchange, by the film's calculated ε∞, and HISS is a double range-separated hybrid. An even number of electrons was relaxed without spin, and then tested for a lower magnetic state in r²SCAN, but not in the hybrids. \"HSE06, relaxed\" is no single point, but has each structure converged again in HSE06. At each charge DFT relaxed starting structures about the site. Where a first round of those gave a form of the wanted sort, with an even number of electrons, a learned potential proposed more. The lowest form of that sort was taken, which needn't be the lowest in the cell. Where hops were searched, it then settled, step by step, into any lower minimum that it reaches with its charge kept, either over less than 0.2 eV or, if that minimum is no hop away, by a way no higher than its lowest hop. The film wasn't annealed about it. Only the ion F⁻ was searched, between the film's atoms or in the place of an O that it pushes out. The first starts lay within about 3.5 Å of the chosen O, and were followed wherever they relaxed to. A formation energy has the Fermi level at the same method's conduction edge, counts F from ½F₂ at rest, and has Kumagai and Oba's correction for a charge's images. The edges are from a 2×2×2 mesh through Γ. Electrons that spread over more than a quarter of the atoms are the band's, and give no value. Atoms' charges and spins, lengths and harmonic wavenumbers are r²SCAN's, the last with all but the defect's own atoms held. A free energy adds the ideal gases, those atoms' modes and an O₂'s spin states, less the chosen O's three modes for each O of the film that those atoms include or replace, and no other change in the film's vibrations or edges. To see whether the glass itself had relaxed, each of r²SCAN's forms was undone and relaxed, which can miss a gain. A form one hop away wasn't, and may include one. It's the end of a hop that was recorded, and others may end lower. In, Ga and Zn count as bonded to O, F or N within 2.65, 2.35 and 2.5 Å, and to Cl within 0.35 more. Two anions are bonded within 2.1 Å, or 2.3 with Cl. A metal's count of O leaves out an added O₂. Its bond to O is broken or made if it passes that length by 0.15 Å on both sides. Coordinates are in Å from the middle of the defect's anions, or from the O that has most of a lone hole, as are a form's distances to the chosen site and to other forms. The film's change leaves out any atom that is added or taken out, with its bonds.", "film's_making": "The film is modelled by 7 cubic, periodic and stoichiometric cells of 174 atoms, with no surface and no hydrogen of their own. A learned potential cooled each from a melt, at 10 K/ps from 1,900 to 700 K, at no pressure. 1 more of this film's cells was dropped for beginning to crystallise. r²SCAN relaxed the cells to zero pressure, though a cube keeps a shear stress of about 1 GPa, and aged them: it put a vacancy (neutral, and +2) or a proton at each O, or a hydride beside each metal atom, relaxed, undid that and relaxed again, and kept any form that was over 0.04 eV lower with no O–O or metal–metal bond. A wider search can still find lower ones. A sputtered or ALD film isn't made so, and its structure may differ.", "known_errors": "At 30 sites of ten such defects in three compositions, r²SCAN's search was repeated with up to twice the starts and other random shakes. Of their 55 forms, 51 kept their energy within 0.05 eV. The other four differed by 0.3 to 0.5 eV (20 to 35% of r²SCAN's mean gap), two each way, so a search can miss a lower form. In cells four times as large, relaxed again in r²SCAN at the lower cutoff and with no new search, 55 formation energies moved by 0.13 eV, and 39 levels by 0.12 (root mean squares; both about 9% of that gap). Those of charged added O, of two holes and of two trapped electrons moved by up to 0.5. At the same structures, 16 r²SCAN levels differed in VASP by 0.04 eV, and 47 formation energies by 0.08 (root mean squares; 3 and 6% of that gap).", "lab_check": "No energy or level of this defect in an amorphous film was compared with a measurement, so those and their trends with composition are unchecked. In crystals, the enthalpies of making ZnF₂ and GaF₃ from their metals' oxides and F₂, with O₂ given off, were compared with measured ones, at 298 K and with r²SCAN's harmonic modes. HSE06's were 2.5% off (0.05 eV for each F; a root mean square), within our bar of 0.2 eV, r²SCAN's and DD-PBE0's 3%, and HISS's 6%. HSE06's gap of amorphous InGaZnO₄ is 21% under measured ones, and DD-PBE0's and HISS's are 8 to 9% over.", "cell": {"atoms": "In48 Ga12 Zn12 O102", "side_Å": 13.23, "film's_density_g/cm³": 6.37}, "site": "cell 2, site 136, an O that was chosen at random, apart from its cell's others", "cell's_gap_eV": {"r²SCAN": 1.15, "HSE06": 2.21, "DD-PBE0": 2.96, "HISS": 3.09, "HSE06, relaxed": 2.27}, "calculated_static_permittivity_in_the_correction": 14.0, "charges": [{"charge": "−1", "starting_structures": "45", "it_is": "a fluoride ion", "its_anions": [{"atom": "F", "its_metals_(and_how_many_O_each_has)": "In at 2.20 Å (5 O), In at 2.26 Å (5 O)", "Bader_charge_e": -0.81}], "from_the_chosen_site_Å": 2.0, "film's_change": {"furthest_move": "O by 0.95 Å", "move_over_0.5_Å": "3 O and 2 In", "bonds_broken": "4 In–O, 1 Ga–O and 1 Zn–O", "bonds_made": "4 In–O"}, "atoms_within_3.5_Å_xyz": "F 0.00 0.00 0.00; In 1.82 0.00 1.24; In 0.08 -1.21 -1.91; O -1.37 -2.10 -0.49; O 0.41 2.54 -0.49; Zn -0.80 0.44 2.56; O 1.66 0.16 -2.14; In -1.27 1.91 -1.48; O 0.50 -1.21 2.44; O 0.87 1.43 2.43; O -1.13 0.35 -2.79; In -0.89 -2.46 1.61; O 2.66 -1.61 0.02; In -3.05 -0.75 -0.04; O -2.34 -0.81 1.95; O -2.90 1.27 -0.42; O 3.22 1.14 0.09; In 2.18 2.22 -1.48", "its_own_atoms'_wavenumbers_cm⁻¹": [335, 258, 221], "formation_energy_eV": {"r²SCAN": -2.98, "HSE06": -2.85, "DD-PBE0": -3.21, "HISS": -3.53, "HSE06, relaxed": -2.87}, "of_which_the_images'_correction_in_r²SCAN_eV": 0.05, "to_add_for_a_free_energy_eV": {"against": "1 bar of F₂", "100 °C": 0.32}}], "notes": ["At charge −1, the film doesn't go back once the defect is undone, but in r²SCAN stays 0.10 eV over where it began."], "note_on_the_runs": "A run of rough relaxations has up to four, with the time of all and the steps of the longest.", "run_times": ["rough r²SCAN relaxations of a search, in our DFT code, 14 runs (174 to 175 atoms): 183 to 2,056 s each on 4 vCPUs (AMD EPYC, Intel Xeon).", "relaxations with a learned potential, and not DFT (175 atoms): 7 s on one shared H100.", "r²SCAN relaxation and single point, in our DFT code, 3 runs (174 to 175 atoms): 250 to 1,764 s each on 8 vCPUs (AMD EPYC, Intel Xeon).", "single points in HSE06, DD-PBE0, HISS, with the search for lower states, in our DFT code (175 atoms): 42 s on one H100.", "HSE06 relaxation and single point, in our DFT code (175 atoms): 24 s on one H100.", "r²SCAN force constants by finite differences, in our DFT code, 2 runs (174 to 175 atoms): 291 to 406 s each on 8 vCPUs (AMD EPYC, Intel Xeon).", "the molecule F₂ in each method, with its modes, in our DFT code (2 atoms): 210 s on 8 vCPUs (Intel Xeon).", "rough r²SCAN relaxations of a search, in our DFT code (174 atoms): 57 s on 8 vCPUs (AMD EPYC).", "single points in HSE06, DD-PBE0, HISS, with the search for lower states, in our DFT code (174 atoms): 53 s on one H200.", "HSE06 relaxation and single point, in our DFT code (174 atoms): 22 s on one H200.", "single points in r²SCAN, HSE06, DD-PBE0, HISS, with the search for lower states, in our DFT code (174 atoms): 131 s on one H200.", "single points in HSE06, with the search for lower states, in our DFT code (174 atoms): 41 s on one H200."]}